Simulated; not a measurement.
{"material": "GeS on PtSe₂", "family": "stacked monolayers of unlike semiconductors", "design": {"first": "PtSe2", "second": "GeS"}, "what": "The band offsets of one monolayer on another. The barrier for an electron is the second sheet's conduction edge less the first's, and for a hole the first's valence edge less the second's. Where a sheet's two faces are of different elements, the one named last faces the other sheet. A polar sheet's free structure may be given either way up. No sheet's stability was tested. Structures are Cartesian, in Å.", "method": "Each free sheet is relaxed in r²SCAN+rVV10 within its structure type, after a rough relaxation in PBEsol. Its band edges against the vacuum are HSE06's, with r²SCAN's shift by spin–orbit coupling. A slightly strained common cell, relaxed in r²SCAN+rVV10, adds the dipole that joining makes. It stands for a twisted or incommensurate stack, on which the spacing and binding depend. The sheets' mixing of states and screening of each other are left out, as are excitons, and an alloy is one ordered cell. All is in VASP, without spin polarisation.", "check_against_measurements": {"summary": "No barrier for electrons was scored against a measurement in this family. Five between dichalcogenides of Mo, W or Pt were missed by 0.07 eV on average (Baranowski 2017, Li 2021, Catanzaro 2023, Zhao 2024, Zhang 2025). The one that was found for another sheet, from MoS₂ into BN, is converted from two measurements for holes that disagree (Xing 2020, Huberich 2026), and the calculation is 1.3 eV under their mean. The barrier for holes failed its check, mostly through doubtful measurements that it missed by up to 2.8 eV, as from WSe₂ into SnS₂ (Zribi 2019). It was 0.4 to 0.5 eV too small into BN from three dichalcogenides (Ulstrup 2019, Sushko 2020, Magorrian 2022), and 0.4 too large from MoSe₂ into PbI₂ (Xiao 2020). From WS₂ into GaS it is 0.97 eV, against 0.58 for stoichiometric GaS and 0.92 for a sulphur-poor film (Lu 2021). The least change below is a guess from those misses. No binding energy was checked.", "properties": {"barrier for electrons": {"bar": "unchecked", "least_change_taken_as_resolved": "0.6 eV"}}, "failed": {"barrier for holes": "an error in a change of 1.12 eV, against a bar of 0.35 and 1.07 for predicting no change, mostly through three doubtful measurements among nine"}}, "caution": "Some of these results are doubtful; see the notes after them.", "first": {"name": "PtSe2", "formula": "PtSe2", "structure_type": "octahedra, like CdI₂", "edges_against_the_facing_vacuum_eV": {"r2SCAN": {"valence": -5.928, "conduction": -4.34}, "HSE06": {"valence": -6.099, "conduction": -4.167}, "HSE06_with_spin_orbit_shift": {"valence": -5.895, "conduction": -4.154}}, "edges_in_this_cell's_zone": ["Γ", "0.49 Å⁻¹ from Γ"], "gap_eV": 1.741, "least_direct_gap_eV": 2.075, "vacuum_rise_from_far_to_facing_side_eV": 0.0, "before_relaxing": {"symbols": ["Se", "Pt", "Se"], "cell": [[3.6608, 0.0, 0.0], [-1.8304, 3.170346, 0.0], [0.0, 0.0, 16.888908]], "positions": [[-0.0, 2.113564, 7.0], [0.0, 0.0, 8.444454], [1.8304, 1.056782, 9.888908]]}, "relaxed": {"symbols": ["Se", "Pt", "Se"], "cell": [[3.688999, 0.0, 0.0], [-1.844499, 3.194767, 0.0], [0.0, 0.0, 16.65252]], "positions": [[-0.0, 2.129845, 7.0], [-0.0, 0.0, 8.32626], [1.844499, 1.064922, 9.65252]]}}, "second": {"name": "GeS", "formula": "GeS", "structure_type": "puckered, like black phosphorus", "edges_against_the_facing_vacuum_eV": {"r2SCAN": {"valence": -5.31, "conduction": -3.317}, "HSE06": {"valence": -5.547, "conduction": -3.118}, "HSE06_with_spin_orbit_shift": {"valence": -5.545, "conduction": -3.165}}, "edges_in_this_cell's_zone": ["Γ", "0.68 Å⁻¹ from Γ"], "gap_eV": 2.38, "least_direct_gap_eV": 2.438, "vacuum_rise_from_far_to_facing_side_eV": 0.0, "before_relaxing": {"symbols": ["Ge", "S", "Ge", "S"], "cell": [[3.7125, 0.0, 0.0], [0.0, 4.095, 0.0], [0.0, 0.0, 16.385]], "positions": [[0.0, 0.1638, 9.385], [1.85625, 1.8837, 9.385], [1.85625, 2.2113, 7.0], [0.0, -0.1638, 7.0]]}, "relaxed": {"symbols": ["Ge", "S", "Ge", "S"], "cell": [[3.533215, 0.0, 0.0], [0.0, 4.599905, 0.0], [0.0, 0.0, 16.607049]], "positions": [[3.533215, 0.345989, 9.607049], [1.766607, 1.953964, 9.303468], [1.766607, 2.645942, 7.0], [-0.0, 4.253916, 7.303581]]}}, "alignment": "type II, with electrons in PtSe₂ and holes in GeS, 1.48 eV apart", "barriers_from_first_into_second_eV": {"electron": 0.904, "hole": -0.264}, "stack": {"principal_strains": [[-0.0199, -0.0209], [0.0223, 0.0211]], "spacing_A": 3.259, "rigid_binding_meV_per_A2": 17.63, "rise_of_second_sheet_by_the_dipole_eV": -0.086, "before_relaxing": {"symbols": ["Se", "Pt", "Se", "Se", "Pt", "Se", "Se", "Pt", "Se", "Se", "Pt", "Se", "Se", "Pt", "Se", "Se", "Pt", "Se", "Se", "Pt", "Se", "Se", "Pt", "Se", "Se", "Pt", "Se", "Se", "Pt", "Se", "Se", "Pt", "Se", "Se", "Pt", "Se", "Ge", "S", "Ge", "S", "Ge", "S", "Ge", "S", "Ge", "S", "Ge", "S", "Ge", "S", "Ge", "S", "Ge", "S", "Ge", "S", "Ge", "S", "Ge", "S", "Ge", "S", "Ge", "S", "Ge", "S", "Ge", "S"], "cell": [[7.223894, 0.0, 0.0], [-0.0, 18.788045, 0.0], [0.0, 0.0, 22.958569]], "positions": [[3.611947, 2.08756, 7.0], [5.417921, 3.131341, 8.32626], [3.611948, 4.175121, 9.65252], [1.805973, 17.744264, 7.0], [3.611947, 0.0, 8.32626], [1.805974, 1.04378, 9.65252], [3.611947, 8.350242, 7.0], [5.417921, 9.394022, 8.32626], [3.611948, 10.437802, 9.65252], [1.805973, 5.218901, 7.0], [3.611947, 6.262682, 8.32626], [1.805974, 7.306461, 9.65252], [-0.0, 2.08756, 7.0], [1.805974, 3.131341, 8.32626], [1e-06, 4.175121, 9.65252], [5.41792, 17.744264, 7.0], [0.0, 0.0, 8.32626], [5.417921, 1.04378, 9.65252], [3.611947, 14.612923, 7.0], [5.41792, 15.656704, 8.32626], [3.611947, 16.700484, 9.65252], [1.805973, 11.481582, 7.0], [3.611947, 12.525363, 8.32626], [1.805974, 13.569143, 9.65252], [-0.0, 8.350242, 7.0], [1.805973, 9.394022, 8.32626], [0.0, 10.437802, 9.65252], [5.417921, 5.218901, 7.0], [-0.0, 6.262682, 8.32626], [5.417921, 7.306461, 9.65252], [-0.0, 14.612923, 7.0], [1.805973, 15.656704, 8.32626], [0.0, 16.700484, 9.65252], [5.41792, 11.481582, 7.0], [-0.0, 12.525363, 8.32626], [5.417921, 13.569143, 9.65252], [3.921947, 0.523293, 13.35152], [2.115973, 2.165213, 13.655101], [2.115973, 2.871799, 15.958569], [0.31, 4.513718, 15.654988], [3.921947, 5.220304, 13.35152], [2.115973, 6.862224, 13.655101], [2.115973, 7.56881, 15.958569], [0.31, 9.210729, 15.654988], [3.921947, 9.917315, 13.35152], [2.115973, 11.559235, 13.655101], [2.115973, 12.265821, 15.958569], [0.31, 13.90774, 15.654988], [3.921947, 14.614326, 13.35152], [2.115973, 16.256247, 13.655101], [2.115973, 16.962833, 15.958569], [0.31, 18.604752, 15.654988], [0.31, 0.523293, 13.35152], [5.72792, 2.165213, 13.655101], [5.72792, 2.871799, 15.958569], [3.921947, 4.513718, 15.654988], [0.31, 5.220304, 13.35152], [5.72792, 6.862224, 13.655101], [5.72792, 7.56881, 15.958569], [3.921947, 9.210729, 15.654988], [0.31, 9.917315, 13.35152], [5.72792, 11.559235, 13.655101], [5.72792, 12.265821, 15.958569], [3.921947, 13.90774, 15.654988], [0.31, 14.614326, 13.35152], [5.72792, 16.256247, 13.655101], [5.72792, 16.962833, 15.958569], [3.921947, 18.604752, 15.654988]]}, "relaxed": {"symbols": ["Se", "Pt", "Se", "Se", "Pt", "Se", "Se", "Pt", "Se", "Se", "Pt", "Se", "Se", "Pt", "Se", "Se", "Pt", "Se", "Se", "Pt", "Se", "Se", "Pt", "Se", "Se", "Pt", "Se", "Se", "Pt", "Se", "Se", "Pt", "Se", "Se", "Pt", "Se", "Ge", "S", "Ge", "S", "Ge", "S", "Ge", "S", "Ge", "S", "Ge", "S", "Ge", "S", "Ge", "S", "Ge", "S", "Ge", "S", "Ge", "S", "Ge", "S", "Ge", "S", "Ge", "S", "Ge", "S", "Ge", "S"], "cell": [[7.223894, 0.0, 0.0], [0.0, 18.788045, 0.0], [0.0, 0.0, 22.629296]], "positions": [[3.603139, 2.071943, 7.0], [5.410508, 3.124557, 8.363419], [3.600936, 4.160051, 9.733745], [1.807009, 17.738129, 7.01953], [3.612357, 18.781819, 8.384893], [1.805541, 1.044613, 9.74561], [3.609182, 8.349478, 7.017894], [5.415448, 9.396509, 8.382536], [3.610581, 10.454678, 9.740128], [1.799205, 5.218271, 7.007762], [3.606158, 6.260251, 8.381592], [1.798823, 7.305527, 9.753676], [7.215084, 2.071945, 7.0], [1.798559, 3.124557, 8.363417], [7.212886, 4.160052, 9.733748], [5.418951, 17.738136, 7.019528], [0.000411, 18.781819, 8.384886], [5.417499, 1.044613, 9.745607], [3.615339, 14.627894, 7.017469], [5.421028, 15.659342, 8.397296], [3.616687, 16.700616, 9.772192], [1.81189, 11.48618, 7.009553], [3.616418, 12.537645, 8.378018], [1.81383, 13.570101, 9.757606], [7.221119, 8.34948, 7.017896], [1.803498, 9.39651, 8.382521], [7.222553, 10.454664, 9.740128], [5.411152, 5.218271, 7.007762], [7.218105, 6.260251, 8.381592], [5.410771, 7.305521, 9.753681], [0.003394, 14.627888, 7.017472], [1.809083, 15.659341, 8.397302], [0.004738, 16.700615, 9.772193], [5.423839, 11.486176, 7.009556], [0.004469, 12.53764, 8.378026], [5.425777, 13.570115, 9.757596], [3.918926, 0.557037, 12.989978], [2.114106, 2.169319, 13.278799], [2.116947, 2.881337, 15.576101], [0.311563, 4.486938, 15.313997], [3.938346, 5.267503, 13.036081], [2.134159, 6.868977, 13.335174], [2.122434, 7.593239, 15.629211], [0.315755, 9.195131, 15.342936], [3.92807, 9.890955, 13.023928], [2.120972, 11.520124, 13.253175], [2.117597, 12.267571, 15.550117], [0.309154, 13.872481, 15.272635], [3.909048, 14.645986, 12.986772], [2.101046, 16.250318, 13.27081], [2.112825, 16.977261, 15.563415], [0.307062, 18.579519, 15.27924], [0.307002, 0.556835, 12.990327], [5.726112, 2.169292, 13.278829], [5.728894, 2.881358, 15.576119], [3.9235, 4.48694, 15.313963], [0.326387, 5.267556, 13.036086], [5.746064, 6.868964, 13.335222], [5.734325, 7.593236, 15.629296], [3.927799, 9.195135, 15.342805], [0.316289, 9.890582, 13.024054], [5.733404, 11.520216, 13.251955], [5.729613, 12.267379, 15.549269], [3.9214, 13.872379, 15.27259], [0.29715, 14.645965, 12.98683], [5.713084, 16.250321, 13.270874], [5.724886, 16.977373, 15.563437], [3.918873, 18.579133, 15.278758]]}}, "notes_on_the_results": {"warnings": ["One barrier is too near zero for this method to settle the type of alignment."]}, "run_times": ["r²SCAN+rVV10 relaxation of a free sheet in VASP, on 9×9 k-points (3 atoms): 258 s on 16 vCPUs (Intel Xeon).", "r²SCAN and HSE06 bands of a free sheet in VASP, on 12×12 k-points (3 atoms): 101 s on 16 vCPUs (AMD EPYC).", "r²SCAN bands of a free sheet with spin–orbit coupling in VASP, on 24×24 k-points (3 atoms): 111 s on 16 vCPUs (AMD EPYC).", "r²SCAN+rVV10 relaxation of a free sheet in VASP, on 9×8 k-points (4 atoms): 2,018 s on 16 vCPUs (AMD EPYC).", "r²SCAN and HSE06 bands of a free sheet in VASP, on 14×10 k-points (4 atoms): 404 s on 16 vCPUs (AMD EPYC).", "r²SCAN bands of a free sheet with spin–orbit coupling in VASP, on 42×30 k-points (4 atoms): 2,866 s on 16 vCPUs (AMD EPYC).", "r²SCAN+rVV10 search for the stack's spacing in VASP, on 3×2 k-points (68 atoms): 1,890 s on 60 vCPUs (Intel Xeon).", "r²SCAN+rVV10 relaxation of the stack in VASP, on 3×2 k-points, 3 runs (68 atoms): 593 to 1,779 s each on 60 vCPUs (AMD EPYC, Intel Xeon).", "r²SCAN+rVV10 energy and dipole of the stack in VASP, on 3×2 k-points (68 atoms): 563 s on 60 vCPUs (AMD EPYC).", "r²SCAN+rVV10 energy and dipole of the stack's lower sheet in VASP, on 3×2 k-points (36 atoms): 363 s on 60 vCPUs (AMD EPYC).", "r²SCAN+rVV10 energy and dipole of the stack's upper sheet in VASP, on 3×2 k-points (32 atoms): 328 s on 60 vCPUs (Intel Xeon)."]}